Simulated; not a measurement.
{"formula": "PbCrPuO6", "space_group": "P-31c", "property": "Bader charges", "method": {"name": "r²SCAN+U (U = 1 eV on Cr and 1 eV on Pu), with Bader's analysis of the density", "program": "our DFT code", "known_error": "In our tests on over 100 crystals, our DFT code's and VASP's mean charges of an element differed by 0.01 e in the median, and by about 0.3 e at most, in perchlorates, where our DFT code's match a calculation with all the electrons."}, "notes": ["A Bader charge is not an oxidation state: in a salt it's usually smaller, and in an alloy it also counts how the atoms share the space.", "Our own script averages the atoms' charges, and gives any maximum of the density on a bond between two like atoms of a non-metal or metalloid to those atoms.", "The values leave out spin–orbit coupling.", "The remaining notes are on the crystal's structure and ground state.", "In our tests on oxides, the gap in r²SCAN with a U missed measured ones by 0.5 eV on average, and was about as often too wide as too narrow.", "With spin–orbit coupling a gap in r²SCAN+U is usually too narrow, so it needn't be nearer the real one than the gap without.", "r²SCAN+U can choose the wrong magnetic order, or give one to a crystal that really has none."], "caution": "The crystal's structure or ground state is in some doubt; see the notes after the results.", "values": {"mean_charges_e": {"Pb": 1.57, "Cr": 1.9, "Pu": 2.71, "O": -1.03}, "mean_basin_volumes_Å3": {"Pb": 21.6, "Cr": 7.6, "Pu": 13.4, "O": 14.6}}, "structure": {"cell": {"a": 5.284, "c": 10.749}, "sites": [["Pb", "2b", 0, 0, 0], ["Cr", "2c", "1/3", "2/3", 0.25], ["Pu", "2d", "2/3", "1/3", 0.25], ["O", "12i", 0.0062, 0.3712, 0.1492]], "relaxed_in": "r²SCAN+U (U = 1 eV on Cr and 1 eV on Pu)", "starting_structure": "a calculated one from the Alexandria database"}, "ground_state": {"method": "r²SCAN+U", "program": "our DFT code", "energy_above_hull_meV_per_atom": 248, "magnetic_order": "ferromagnetic", "kind_of_order_is_decided_in_this_method": false}, "notes_on_the_results": {"notes": ["The remaining notes are on the crystal's structure and ground state.", "The ground state's moments on plutonium are the spins alone, without the orbital moments that spin–orbit coupling brings. The real moments on plutonium, and their order, may be quite different, or they may vanish.", "The magnetic order is undecided, since the lowest states are too close to rank with confidence.", "The gap depends on the order: in r²SCAN+U and on the same k-points, another state, with opposed spins and no net moment, has a gap that is 0.09 eV wider."]}, "run_times": {"this_property": ["Our DFT code, r²SCAN+U single point with Bader charges (18 atoms, 192 k-points, spin-polarised): 35 s on 16 vCPUs (Intel Xeon)."]}}